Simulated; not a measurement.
{"formula": "Y5Pt3", "space_group": "P6_3/mcm", "property": "Raman spectrum", "method": {"name": "harmonic modes at Γ, from force constants by perturbation theory in r²SCAN", "program": "The DFT code, with our own scripts for the modes and their symmetries", "known_error": "In our tests on 8 metals, half of 23 measured Raman lines were met within 2.1%, but three were 13 to 15% off; none of those crystals had an imaginary mode at Γ."}, "notes": ["The lines' areas aren't calculated.", "A negative frequency is an imaginary one.", "The k-points can move a metal's low modes far: in our tests a denser mesh raised one by half in one metal, and made a large imaginary one real in another.", "The values leave out spin–orbit coupling.", "The remaining notes are on the crystal's structure and ground state.", "A real form can lie above another if it is made at high pressure or temperature. DFT can also misrank two forms, as r²SCAN puts rutile above anatase, and hcp Co above bcc."], "caution": "Some of these results are doubtful; see the notes after them.", "values": {"lines_allowed_by_symmetry": 10, "strongest_line_cm-1": null, "strongest_line_percent_of_area": null, "strongest_line_efficiency_1e-9_per_cm_per_sr": null, "total_efficiency_1e-9_per_cm_per_sr": null, "lines": [{"frequency_cm-1": -35, "symmetry": "E1g", "kinetic_energy_and_motion": "Pt 62%, Y 38%"}, {"frequency_cm-1": 64, "symmetry": "E1g", "kinetic_energy_and_motion": "Y 66%, Pt 34%"}, {"frequency_cm-1": 77, "symmetry": "E2g", "kinetic_energy_and_motion": "Pt 67%, Y 33%"}, {"frequency_cm-1": 81, "symmetry": "E2g", "kinetic_energy_and_motion": "Pt 60%, Y 40%"}, {"frequency_cm-1": 85, "symmetry": "A1g", "kinetic_energy_and_motion": "Pt 94%"}, {"frequency_cm-1": 93, "symmetry": "E2g", "kinetic_energy_and_motion": "Pt 62%, Y 38%"}, {"frequency_cm-1": 115, "symmetry": "E1g", "kinetic_energy_and_motion": "Y 95%"}, {"frequency_cm-1": 125, "symmetry": "A1g", "kinetic_energy_and_motion": "Y 94%"}, {"frequency_cm-1": 128, "symmetry": "E2g", "kinetic_energy_and_motion": "Y 89%"}, {"frequency_cm-1": 183, "symmetry": "E2g", "kinetic_energy_and_motion": "Y 100%"}], "optical_modes_by_where_symmetry_allows_them": {"Raman": "2A1g + 3E1g + 5E2g", "infrared": "2A2u + 4E1u", "neither Raman nor infrared": "3A2g + B1g + 3B1u + 2B2g + 2B2u + 3E2u"}}, "structure": {"cell": {"a": 8.445, "c": 6.193}, "sites": [["Y", "4d", "1/3", "2/3", 0], ["Y", "6g", 0.248, 0, 0.25], ["Pt", "6g", 0.6055, 0, 0.25]], "relaxed_in": "r²SCAN", "starting_structure": "a calculated one from the Materials Project"}, "ground_state": {"method": "r²SCAN", "program": "dft", "energy_above_hull_meV_per_atom": 41, "magnetic_order": "none"}, "notes_on_the_results": {"notes": ["In r²SCAN the crystal has no gap, so any laser would be in resonance.", "An imaginary frequency means that in r²SCAN the crystal would distort along that vibration. Moving the atoms along the vibration at 35i cm⁻¹ would lower the space group to C2/c or C2/m, or further, depending on how its components are combined.", "Its harmonic spectrum, by frozen waves, has a mode of 34i cm⁻¹ at Γ, so the crystal may distort at 0 K, and all of this is for the undistorted structure.", "The remaining notes are on the crystal's structure and ground state.", "The crystal lies 41 meV per atom above another structure of this formula, one from Alexandria in space group P4/ncc."]}, "run_times": {"this_property": ["r²SCAN DFPT Γ-point phonons with their ground state (16 atoms, 288 k-points): 17 min on 16 vCPUs (AMD EPYC)."]}}